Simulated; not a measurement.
{"formula": "Ge4Te3Se", "space_group": "R3m", "property": "refractive index and optical absorption", "method": {"name": "r²SCAN+rVV10 by independent particles, moved to HSE06's gap, without excitons, local fields, phonons or spin–orbit coupling", "program": "dft", "known_error": "In our tests on 54 crystals with direct gaps over 1.2 eV, it missed the refractive index measured below the gap by 3% on average, while Abbe numbers were about a quarter too high, and absorption near the edge was often only half the measured."}, "notes": ["If p, d or f levels of Te form a band edge, spin–orbit coupling mixes them, which can shrink the spread between polarisations.", "Coordinates of k are in the reciprocal axes of the conventional cell.", "The remaining notes are on the crystal's structure and ground state.", "The ground state's two gaps alone don't show whether spin–orbit coupling has inverted the bands."], "caution": "The crystal's structure or ground state is in some doubt; see the notes after the results.", "structure": {"cell": {"a": 8.236, "c": 10.785}, "sites": [["Ge", "3a", 0, 0, 0], ["Ge", "9b", 0.1575, 0.8425, 0.3335], ["Te", "9b", 0.1664, 0.8336, 0.802], ["Se", "3a", 0, 0, 0.4559]], "relaxed_in": "r²SCAN+rVV10", "starting_structure": "an ordered model of a disordered alloy, made by putting other elements into a structure from the Materials Project or the Crystallography Open Database and relaxing it with the learned potential PET-OMat"}, "values": {"refractive_index_at_long_wavelengths": 5.83, "electronic_permittivity": 34.0, "refractive_index_at_589_nm": 4.81, "refractive_index_at_589_nm_by_polarisation": {"across c": 4.65, "along c": 5.15}, "birefringence_at_long_wavelengths": 0.471, "birefringence_at_589_nm": 0.502, "abbe_number": null, "onset_of_direct_absorption_at_1_per_μm_eV": 0.57, "onset_above_band_gap_eV": 0.09, "onset_of_direct_absorption_at_10_per_μm_eV": 1.08, "direct_absorption_at_589_nm_per_μm": 110, "efficiency_of_an_ideal_solar_cell_0.5_μm_thick_by_direct_absorption_percent": 12.9}, "ground_state": {"method": "r²SCAN+rVV10", "program": "dft", "energy_above_hull_meV_per_atom": 47, "magnetic_order": "none"}, "notes_on_the_results": {"notes": ["Every transition is moved up by 0.15 eV, which makes the least direct gap 0.48 eV, as in HSE06. That is also its band gap.", "The transition across r²SCAN+rVV10's least direct gap, at the zone-boundary point k = (0, 0, 1.5), is allowed: its Kane energy 2|p|²/m is 1.62 eV, as a mean over polarisations (0.00 across c and 4.9 along c).", "Some polarisation reaches 1 per μm at 0.53 eV, and at 0.63 eV all of them do, a spread of 0.10 eV. By axis, it is first reached at 0.63 eV across c and 0.53 eV along c. In between, the strongest absorption falls back to 1.7 per μm, at 0.62 eV.", "Up to 7 eV, the mean ε₂, smoothed, has peaks of 60 at 1.9 eV and 6.6 at 6.2 eV.", "Light of 589 nm lies above the direct gap, so the index there is the real part of a complex one, which we haven't tested and which can change fast with the wavelength. The mean index doesn't rise from 656 nm to 486, where it is 6.76 and 3.09, so it has no Abbe number.", "Sunlight (AM1.5G) offers 66.8 mA/cm² above the band gap of 0.48 eV, of which a film 500 nm thick on a mirror, with no reflection at its front, absorbs 62.5. With only the radiative loss of a perfect absorber with that gap, a film's efficiency would be 12.9%.", "Spin–orbit coupling, which is left out, narrows the band gap by 0.06 eV, but hardly changes the least direct one.", "The onsets share the error of HSE06's gap. In our tests on 27 semiconductors to which it gave under 1 eV, HSE06 missed the measured gap by 0.2 eV on average.", "The remaining notes are on the crystal's structure and ground state.", "In r²SCAN+rVV10, a gap as narrow as this crystal's is often half the real one, or less."]}, "run_times": {"this_property": ["HSE06 single point with band energies (8 atoms, 80 k-points, bands at 4 k-points): 32 s on 16 vCPUs (AMD EPYC).", "r²SCAN+rVV10 single point with independent-particle optics, 2 runs (8 atoms, 175 k-points): 36 s (1 k-point for the optics, 11 empty bands) and 4.4 min (39 empty bands) on 4 vCPUs (Intel Xeon).", "Together these used 28 vCPU-minutes."]}}